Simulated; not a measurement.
{"formula": "Ti2MnFePt2Al2", "space_group": "P-4m2", "property": "relaxed structure and formation energy", "method": {"name": "r²SCAN", "program": "dft", "known_error": "On magnetic metals in our tests, it missed measured formation enthalpies by 0.08 eV per atom and volumes by 2% on average. Its competing phases and elements may have used any of our builds. Put on one zero, their energies agreed within 0.13 meV per atom in nine of ten, but about one magnetic run in fifty ended in another state."}, "notes": ["A learned potential took the relaxation's first steps, and DFT finished it. No distortion of lower symmetry was looked for, except any that an order of spins or orbitals brings, so the crystal may be unstable against one.", "The values with spin–orbit coupling rest on a further run, with no atom moved and the spins started along c. All the others leave it out.", "The hull is built from a list of measured and predicted phases of these elements, in the same method. Most of those were relaxed by a learned potential and then loosely by DFT, which in a few left the potential's cell as it was.", "In our tests the cohesive energies of 22 transition metals missed by 0.4 eV per atom on average, and a compound carries its elements' errors in proportion.", "The states at the Fermi level are averaged over about 0.1 eV.", "A label such as Pt1 counts that element's sites, in the structure's order.", "Our list of phases has no other structure of this formula, so none was compared.", "r²SCAN puts the magnetic metals Cr, Fe and Co too low in energy beside many of their compounds, so one that has been made can seem unstable, most of all where that element is among its competing phases. In our tests, the formation energies of CoSb, Co₂P, Zr₂Co, HfCo₂, FeGe, FeSi and Cr₃Si lay about 0.1 to 0.2 eV per atom above measured ones, but those of Pt's alloys with Cr or Fe (CrPt₃, FePt, FePt₃ and Fe₃Pt) lay about as far below.", "r²SCAN can give a metal moments that are too large, or that the real one lacks, and can choose the wrong order."], "structure": {"cell": {"a": 4.265, "c": 6.029}, "sites": [["Ti", "2g", 0, 0.5, 0.2502], ["Mn", "1a", 0, 0, 0], ["Fe", "1c", 0.5, 0.5, 0.5], ["Pt", "1b", 0.5, 0.5, 0], ["Pt", "1d", 0, 0, 0.5], ["Al", "2g", 0, 0.5, 0.7493]], "relaxed_in": "r²SCAN", "before_relaxation": {"source": "a calculated one from the Open Quantum Materials Database", "space_group": "P-4m2", "cell": {"a": 4.278, "c": 6.053}, "sites": [["Ti", "2g", 0, 0.5, 0.2501], ["Mn", "1a", 0, 0, 0], ["Fe", "1c", 0.5, 0.5, 0.5], ["Pt", "1b", 0.5, 0.5, 0], ["Pt", "1d", 0, 0, 0.5], ["Al", "2g", 0, 0.5, 0.7497]]}}, "values": {"formation_energy_eV_per_atom": -0.734, "energy_above_hull_meV_per_atom": 24, "cohesive_energy_eV_per_atom": 5.21, "band_gap_eV": 0.0, "states_at_fermi_level_per_eV_per_atom": 0.18, "unenhanced_sommerfeld_coefficient_mJ_per_K2_per_mol_of_atoms": 0.41, "density_g_per_cm3": 9.85, "volume_Å3_per_atom": 13.71, "magnetic_order": "antiferromagnetic", "kind_of_order_is_decided_in_this_method": true, "net_moment_μB_per_formula_unit": 0.0, "formation_energy_with_spin_orbit_eV_per_atom": -0.732, "band_gap_with_spin_orbit_eV": 0.0, "states_at_fermi_level_with_spin_orbit_per_eV_per_atom": 0.18, "dimensions_of_bonding": 3, "is_polar": false, "nearest_neighbours_Å": {"Fe–Al": 2.61, "Pt–Al": 2.61, "Ti–Fe": 2.61, "Ti–Mn": 2.61, "Ti–Pt": 2.61}, "neighbours": {"Ti": "2 Fe at 2.61 Å, 4 Pt at 2.61 Å, 2 Mn at 2.61 Å and 6 Al (1 at 3.01 and 5 at 3.02 Å)", "Mn": "4 Ti at 2.61 Å, 4 Al at 2.61 Å and 6 Pt (2 at 3.01 and 4 at 3.02 Å)", "Fe": "4 Al at 2.61 Å, 4 Ti at 2.61 Å and 6 Pt (2 at 3.01 and 4 at 3.02 Å)", "Pt1": "4 Ti at 2.61 Å, 4 Al at 2.61 Å, 2 Fe at 3.01 Å and 4 Mn at 3.02 Å", "Pt2": "4 Al at 2.61 Å, 4 Ti at 2.61 Å, 2 Mn at 3.01 Å and 4 Fe at 3.02 Å", "Al": "2 Fe at 2.61 Å, 4 Pt at 2.61 Å, 2 Mn at 2.61 Å and 6 Ti (1 at 3.01 and 5 at 3.02 Å)"}, "lowest_mixture_of_other_formulas": [{"formula": "TiPtAl", "space_group": "P-62c", "share_of_atoms": 0.536, "formation_energy_eV_per_atom": -0.994, "structure_is_by_analogy": true}, {"formula": "TiFe2", "space_group": "Fd-3m", "share_of_atoms": 0.188, "formation_energy_eV_per_atom": -0.218, "structure_is_by_analogy": true}, {"formula": "MnPtAl", "space_group": "P6_3/mmc", "share_of_atoms": 0.17, "formation_energy_eV_per_atom": -0.828, "structure_is_from": "the Materials Project"}, {"formula": "Mn3Pt", "space_group": "I4/mmm", "share_of_atoms": 0.059, "formation_energy_eV_per_atom": -0.479, "structure_is_by_analogy": true}, {"formula": "Ti3Mn8Al5", "space_group": "I4/mmm", "share_of_atoms": 0.048, "formation_energy_eV_per_atom": -0.321, "structure_is_from": "our own calculations"}], "energy_above_that_mixture_meV_per_atom": 24}, "notes_on_the_results": {"notes": ["The formation energy is relative to ω-Ti (lower in r²SCAN than its usual form), antiferromagnetic δ-Mn (lower in r²SCAN than its usual form), ferromagnetic bcc Fe, fcc Pt and fcc Al.", "The TiFe₂ in the mixture lies 7 meV per atom below a measured form, which is in space group P6_3/mmc (COD 1539904).", "It has no gap, as the valence and conduction bands overlap, by at least 0.63 eV.", "With spin–orbit coupling it has no gap, as the valence and conduction bands overlap by at least 0.62 eV. Without it there is none, as they overlap by at least 0.63 eV. The two overlaps come from different k-points, so a change in them needn't all be the coupling's."]}, "run_times": {"relaxation_and_ground_state": ["The learned potential PET-OMat, first guess at the structure, which DFT may not use (8 atoms): 8 s on 4 vCPUs (AMD EPYC).", "r²SCAN single point, 11 runs: from 11 s (8 atoms, 256 k-points, light settings) to 47 s (8 atoms, 768 k-points, spin-polarised) on 4 vCPUs (AMD EPYC), summing to 5.6 min.", "r²SCAN single point, 4 runs (16 atoms, spin-polarised): from 11 s to 30 s (both of those: 128 k-points, light settings) on 16 vCPUs (AMD EPYC), summing to 87 s.", "r²SCAN relaxation, 2 runs (8 atoms, spin-polarised): 18 s (360 k-points, 5 steps) and 19 s (294 k-points, 7 steps) on 16 vCPUs (AMD EPYC).", "r²SCAN single point (8 atoms, 256 k-points, spin-polarised, light settings): 45 s on 4 vCPUs (AMD EPYC).", "r²SCAN single point with band energies, 3 runs (16 atoms, 392 k-points, spin-polarised): from 32 s (bands at 27 k-points) to 67 s (bands at 334 k-points) on 16 vCPUs (AMD EPYC), summing to 2.5 min.", "r²SCAN single point with density of states (16 atoms, 5×5×5 k-mesh, 10×10×10 k-mesh for the density of states, spin-polarised): 27 s on 16 vCPUs (AMD EPYC).", "r²SCAN+SOC single point with density of states (16 atoms, 5×5×5 k-mesh, 10×10×10 k-mesh for the density of states): 87 s on 16 vCPUs (AMD EPYC).", "r²SCAN+SOC single point with band energies (16 atoms, 5×5×5 k-mesh, bands at 14 k-points): 32 s on 16 vCPUs (AMD EPYC).", "Together these used 2.3 vCPU-hours."]}}